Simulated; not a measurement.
{"formula": "ZnNiCr4Se8", "space_group": "F-43m", "property": "electronic permittivity and Born charges", "method": {"name": "HSE06 perturbation theory, with the ions held, on the structure from r²SCAN, in its magnetic order and averaged over that order's domains", "program": "dft", "known_error": "In our tests of HSE06 on 15 magnetic insulators, beside four in which it gave no value or didn't finish, the electronic permittivity was typically 6% from the measured one, and no crystal's mean error was much over 10%, except in two compounds of Eu, whose values were 20 and 51% too high."}, "notes": ["HSE06, or a U, can also open a gap in a crystal that is really a metal, and an insulator's response then doesn't apply to it.", "The indices and the reflectance, at normal incidence, hold well below the gap and above the vibrations, and the polarisability is by Clausius and Mossotti's relation.", "Tensors have x along a and y in the plane of a and b, and a Born tensor is that of the atom at its site's listed position, with a row for each direction of the field. An element's sites are numbered in the structure's order.", "The structure's stability wasn't tested in HSE06.", "The remaining notes are on the crystal's structure and ground state.", "r²SCAN can give a metal moments that are too large, or that the real one lacks, and can choose the wrong order."], "caution": "Some of these results are doubtful; see the notes after them.", "values": {"electronic_permittivity": 9.91, "refractive_index": 3.15, "principal_refractive_indices": [3.148, 3.148, 3.148], "birefringence": 0.0, "reflectance_below_the_gap": 0.268, "electronic_polarisability_Å3_per_formula_unit": 51.2, "electronic_permittivity_tensor": [[9.91, 0, 0], [0, 9.91, 0], [0, 0, 9.91]], "born_charges_e": [{"site": "Zn", "mean": 2.35}, {"site": "Ni", "mean": 1.9}, {"site": "Cr", "mean": 2.1, "tensor": [[2.1, 0.53, 0.53], [0.53, 2.1, 0.53], [0.53, 0.53, 2.1]]}, {"site": "Se1", "mean": -1.66, "tensor": [[-1.66, -0.1, -0.1], [-0.1, -1.66, -0.1], [-0.1, -0.1, -1.66]]}, {"site": "Se2", "mean": -1.51, "tensor": [[-1.51, -0.14, -0.14], [-0.14, -1.51, -0.14], [-0.14, -0.14, -1.51]]}]}, "structure": {"cell": {"a": 10.467}, "sites": [["Zn", "4a", 0, 0, 0], ["Ni", "4c", 0.25, 0.25, 0.25], ["Cr", "16e", 0.6242, 0.6242, 0.6242], ["Se", "16e", 0.3822, 0.3822, 0.3822], ["Se", "16e", 0.8656, 0.8656, 0.8656]], "relaxed_in": "r²SCAN", "starting_structure": "a calculated one, made by putting other elements into a structure from the Materials Project or the Crystallography Open Database and relaxing it with the learned potential PET-OMat"}, "ground_state": {"method": "r²SCAN", "program": "dft", "energy_above_hull_meV_per_atom": 5, "magnetic_order": "ferrimagnetic"}, "notes_on_the_results": {"notes": ["Those differ slightly, which adds to the error of any difference between the runs, and can by itself fail a check.", "The field's first k-mesh was too coarse, so HSE06's response is from a finer one.", "The crystal has no gap in r²SCAN, and a separate run found one of 0.74 eV in HSE06.", "Where the gap without exact exchange is narrow or closed, as it is here, HSE06's electronic permittivity can be far off.", "The remaining notes are on the crystal's structure and ground state.", "A distortion to a lower symmetry strains the crystal by up to 1.5% and shifts atoms by up to 0.07 Å, which is averaged out in the structure that is given.", "The ground state's bands, in r²SCAN, touch or overlap only slightly, and that functional can close a real gap."]}, "run_times": {"this_property": ["HSE06 single point (14 atoms, 3×3×3 k-mesh, spin-polarised): 78 s on 16 vCPUs (AMD EPYC).", "HSE06 DFPT permittivity and Born charges with their ground state (14 atoms, 3×3×3 k-mesh, spin-polarised): 48 min on 32 vCPUs (AMD EPYC).", "PBEsol+U single point, 6 runs (28 atoms, 3×3×3 k-mesh, spin-polarised): 80 s to 3.0 min each on 4 vCPUs (AMD EPYC), summing to 14 min.", "PBEsol+U single point, 2 runs (spin-polarised): 33 s (14 atoms, 300 k-points) and 97 s (28 atoms, 150 k-points) on 16 vCPUs (AMD EPYC).", "PBEsol+U search for the lowest filling of the orbitals (28 atoms, 4 k-points, spin-polarised, light settings): 8.5 min on 16 vCPUs (AMD EPYC).", "PBEsol+U single point with band energies (14 atoms, 300 k-points, bands at 153 k-points, spin-polarised): 53 s on 16 vCPUs (AMD EPYC).", "HSE06 DFPT permittivity and Born charges with their ground state (14 atoms, 5×5×5 k-mesh, further k-points of its own for the field's response, spin-polarised): 31 min on 32 vCPUs (AMD EPYC).", "Together these used 47 vCPU-hours."]}}